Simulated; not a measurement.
{"formula": "Ir5Al6", "space_group": "Immm", "property": "Mössbauer parameters", "of": {"nucleus": "193Ir"}, "method": {"name": "r²SCAN", "program": "dft", "known_error": "These runs use's own PAW data, which differ from the ground state's."}, "notes": ["Spin–orbit coupling is left out, which can move the gradients at and beside Ir. In our tests it moved some heavy elements' by next to nothing, and Bi's in Bi₂Se₃ by over half.", "The line was fitted to shifts from −2.26 to +0.26 mm/s, so one outside that range may be further off."], "caution": "Some of these results are doubtful; see the notes after them.", "structure": {"cell": {"a": 4.232, "b": 5.846, "c": 12.687}, "sites": [["Ir", "2a", 0, 0, 0], ["Ir", "4i", 0, 0, 0.3295], ["Ir", "4j", 0.5, 0, 0.162], ["Al", "4h", 0, 0.2313, 0.5], ["Al", "8l", 0, 0.2595, 0.1624]], "relaxed_in": "r²SCAN", "starting_structure": "a calculated one from the Alexandria database"}, "values": {"sites": {"Ir1": {"isomer_shift_mm_per_s": 0.19, "quadrupole_splitting_mm_per_s": 2.28, "Vzz_1e21_V_per_m2": 14.8, "asymmetry": 0.02, "Vzz_axis": "along b"}, "Ir2": {"isomer_shift_mm_per_s": 0.27, "quadrupole_splitting_mm_per_s": -0.4, "Vzz_1e21_V_per_m2": -2.58, "asymmetry": 0.24, "Vzz_axis": "along c"}, "Ir3": {"isomer_shift_mm_per_s": -0.71, "quadrupole_splitting_mm_per_s": 0.14}}, "mean_isomer_shift_mm_per_s": -0.14}, "ground_state": {"method": "r²SCAN", "program": "dft", "energy_above_hull_meV_per_atom": 8, "magnetic_order": "none"}, "notes_on_the_results": {"notes": ["The parameters are for atoms at rest. Velocities are for the γ ray of 73 keV. The splitting has the sign of eQVzz, for the ground level's tabulated quadrupole moment Q of +751 mb (Stone, IAEA, INDC(NDS)-0833, 2021). A site's number counts its element's sites in the structure's order.", "At Ir1, a coarser mesh of k-points changes the quadrupole splitting by 0.12 mm/s.", "At Ir2, a coarser mesh of k-points changes the quadrupole splitting by 0.05 mm/s.", "At Ir3, a coarser mesh of k-points changes the quadrupole splitting by 0.07 mm/s.", "So its gradient, in 10²¹ V/m², isn't given as a value: Vzz = +0.81 along c and η = 0.85.", "By Löwdin's projections in the DFT code, Ir1's d orbitals hold 8.28 electrons, and dxy + dx²−y² − (dxz + dyz)/2 − dz² is −0.15, with z along the axis of Vzz; Ir2's d orbitals hold 8.23 electrons, and dxy + dx²−y² − (dxz + dyz)/2 − dz² is −0.02, with z along the axis of Vzz; Ir3's d orbitals hold 8.17 electrons, and dxy + dx²−y² − (dxz + dyz)/2 − dz² is −0.03, with z along the axis of Vzz. These counts move charge from anions to cations, so they compare only between sites with like neighbours, and to about 0.03 electron. A positive imbalance makes Vzz more positive, but uneven p orbitals, which aren't counted, often outweigh it.", "The isomer shift is against Ir metal, from the density at the nucleus by a straight line that is fitted to the measured shifts of 7 sites. So few sites make the known error itself unsure, and five of them are complex ions, which we calculated in salts of our own choice."]}, "run_times": {"this_property": ["r²SCAN single point with electric field gradients (11 atoms, 1,125 k-points): 72 s on 4 vCPUs (Intel Xeon).", "r²SCAN single point with electric field gradients on a coarser k-mesh as a check (11 atoms, 560 k-points): 20 s on 4 vCPUs (Intel Xeon).", "r²SCAN single point (11 atoms, 560 k-points): 25 s on 4 vCPUs (AMD EPYC).", "Together these used 7.8 vCPU-minutes."]}}